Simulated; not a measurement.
{"formula": "FeGa2Se3S", "space_group": "P1", "property": "magnetic ordering temperature, exchange couplings and magnons", "method": {"name": "r²SCAN fit to collinear orders' energies, with a classical Monte Carlo", "program": "The DFT code and UppASD 6.0.2", "known_error": "On insulators in our tests, it came within a quarter of the measured ordering temperature for 8 of 17, and was mostly too high."}, "notes": ["These values belong to the calculated collinear order, which may well not be the real one, and another order would have others.", "The couplings are from the energies of collinear orders, with the relaxed crystal held. 28 runs were made, in cells of up to 28 atoms. The k-meshes have 30 to 75 points.", "The Curie–Weiss temperature is much rougher than an ordering temperature, and can have the wrong sign where couplings compete.", "A coupling's neighbours are the number of such pairs that an atom of its first site has, on average.", "With the same couplings, quantum spins S would have mean-field and Curie–Weiss temperatures (S + 1)/S times as large as these classical ones.", "For Cr, Mn, Fe and Ni, r²SCAN's couplings are about 1.2 to 2.2 times too strong (judging by Alaei et al., arXiv:2504.15764). Classical spins order too low, which partly hides that in the temperature.", "The remaining notes are on the crystal's structure and ground state.", "r²SCAN can choose the wrong magnetic order, or give one to a crystal that really has none."], "caution": "Some of these results are doubtful; see the notes after them.", "values": {"neel_temperature_K": null, "mean_field_temperature_K": null, "curie_weiss_temperature_K": -25, "model_keeps_the_order": null, "magnon_bandwidth_meV": null, "mean_spins_with_what_they_induce_μB": {"Fe": 4.0}, "chief_couplings": [{"pair": "Fe–Fe", "distance_Å": 5.54, "neighbours": 2, "spins": "parallel", "J_meV": -0.61}, {"pair": "Fe–Fe", "distance_Å": 5.62, "neighbours": 2, "spins": "opposed", "J_meV": -1.18}, {"pair": "Fe–Fe", "distance_Å": 6.6, "neighbours": 2, "spins": "parallel", "J_meV": -0.36}, {"pair": "Fe–Fe", "distance_Å": 6.6, "neighbours": 2, "spins": "parallel", "J_meV": 0.26}, {"pair": "Fe–Fe", "distance_Å": 6.6, "neighbours": 2, "spins": "opposed", "J_meV": -0.17}, {"pair": "Fe–Fe", "distance_Å": 7.84, "neighbours": 2, "spins": "opposed", "J_meV": -0.75}, {"pair": "Fe–Fe", "distance_Å": 7.94, "neighbours": 2, "spins": "opposed", "J_meV": -0.38}]}, "structure": {"cell": {"a": 5.538, "b": 5.618, "c": 6.6, "alpha": 64.73, "beta": 65.36, "gamma": 89.3}, "sites": [["Fe", "1a", 0, 0, 0], ["Ga", "1a", 0.2419, 0.757, 0.5115], ["Ga", "1a", 0.4837, 0.5083, 0.0074], ["Se", "1a", 0.0977, 0.1363, 0.2717], ["Se", "1a", 0.6162, 0.61, 0.2717], ["Se", "1a", 0.8612, 0.3838, 0.7437], ["S", "1a", 0.3631, 0.8702, 0.7578]], "relaxed_in": "r²SCAN", "starting_structure": "a calculated one from the Open Quantum Materials Database"}, "ground_state": {"method": "r²SCAN", "program": "dft", "energy_above_hull_meV_per_atom": 20, "magnetic_order": "antiferromagnetic"}, "notes_on_the_results": {"notes": ["They are fitted to E = −Σ J e·e over pairs of unit vectors, so a positive J favours parallel spins. There are 8 couplings, out to 7.9 Å, which take in those of longer bonds. Of the couplings, 1 is too small to tell from none, and taken as none. The fit misses the energies by 0.07 meV per spin, where those energies span 5.0 meV per spin. So large a misfit could hide weak couplings that matter, so the results are rough.", "All of one atom's couplings add up to: Fe +3.56 meV. In such a sum each counts as positive where it favours this order. In the model, parallel spins lie 5.0 meV per spin above this order, with the structure held.", "Cooled in UppASD, the model ends in a spiral or canted state, 0.08 meV per spin below this order. That gain is 4.5% of the cooled state's energy. In that state the Fe–Fe pairs at 6.60 Å that are parallel in this order have a mean cosine of +0.25, and the Fe–Fe pairs at 7.84 Å that are opposed in this order have a mean cosine of −0.76. The gain is under twice what the fit misses its own energies by, so it doesn't show which state is really lower.", "In a classical Monte Carlo (UppASD) the cooled state orders at 7.8 K, against 14 K in mean field. Since that state isn't the collinear order that was calculated, neither of its temperatures is given as a value.", "The remaining notes are on the crystal's structure and ground state.", "Without a U, the gap in r²SCAN of a compound with moments on an open d shell can be several times too narrow."]}, "run_times": {"this_property": ["r²SCAN single point, 28 runs (spin-polarised): from 19 s (14 atoms, 72 k-points) to 82 s (28 atoms, 36 k-points) on 16 vCPUs (AMD EPYC), summing to 16 min.", "UppASD, classical Heisenberg Monte Carlo temperature scan with the model's ground state (2 spins and 14 couplings per cell, supercells of some thousands of spins): 3.5 min on 16 vCPUs (AMD EPYC).", "Together these used 5.3 vCPU-hours."]}}